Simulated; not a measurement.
{"formula": "K10Be4O9", "space_group": "P-1", "property": "refractive index and optical absorption", "method": {"name": "r²SCAN by independent particles, moved to HSE06's gap, without excitons, local fields, phonons or spin–orbit coupling", "program": "dft", "known_error": "In our tests on 54 crystals with direct gaps over 1.2 eV, it missed the refractive index measured below the gap by 3% on average, while Abbe numbers were about a quarter too high, and absorption near the edge was often only half the measured."}, "notes": ["The onsets rest on HSE06's gap, which is too narrow in such oxides, and leave out excitons, which lower a real edge and so take back some of that error: little of it in MgO, and more than all of it in cubic Li₂O.", "The remaining notes are on the crystal's structure and ground state.", "The gap in r²SCAN is typically 20 to 30% too narrow, by our tests."], "structure": {"cell": {"a": 6.393, "b": 8.246, "c": 8.354, "alpha": 115.23, "beta": 108.17, "gamma": 91.96}, "sites": [["K", "2i", 0.0343, 0.0028, 0.3205], ["K", "2i", 0.0853, 0.4526, 0.8349], ["K", "2i", 0.2437, 0.4371, 0.5006], ["K", "2i", 0.3991, 0.2465, 0.0415], ["K", "2i", 0.4356, 0.8829, 0.63], ["Be", "2i", 0.1453, 0.8474, 0.9578], ["Be", "2i", 0.4341, 0.7146, 0.2408], ["O", "1a", 0, 0, 0], ["O", "2i", 0.1818, 0.7554, 0.7668], ["O", "2i", 0.2625, 0.7935, 0.1196], ["O", "2i", 0.3124, 0.196, 0.675], ["O", "2i", 0.3445, 0.5656, 0.2813]], "relaxed_in": "r²SCAN", "starting_structure": "a guess, made by putting other elements into another crystal's structure, and relaxing or resizing it with learned potentials"}, "values": {"refractive_index_at_long_wavelengths": 1.63, "electronic_permittivity": 2.65, "refractive_index_at_589_nm": 1.65, "refractive_index_at_589_nm_by_polarisation": {"at 39° from c": 1.65, "at 34° from a": 1.65, "at 55° from c": 1.66}, "birefringence_at_long_wavelengths": 0.014, "birefringence_at_589_nm": 0.015, "abbe_number": 39, "onset_of_direct_absorption_at_1_per_μm_eV": 4.6, "onset_above_band_gap_eV": 0.54, "onset_of_direct_absorption_at_10_per_μm_eV": 5.98, "direct_absorption_at_589_nm_per_μm": 0, "efficiency_of_an_ideal_solar_cell_0.5_μm_thick_by_direct_absorption_percent": 0.0}, "ground_state": {"method": "r²SCAN", "program": "dft", "energy_above_hull_meV_per_atom": 6, "magnetic_order": "none"}, "notes_on_the_results": {"notes": ["Every transition is moved up by 0.95 eV, which makes the least direct gap 4.15 eV, as in HSE06. The band gap in HSE06 is 4.06 eV, and without phonons nothing is absorbed between the two.", "The transition across r²SCAN's least direct gap, at Γ, is weak: its Kane energy 2|p|²/m is 0.21 eV, as a mean over polarisations. That is summed over the 2 transitions within about 0.03 eV of the lowest. The first transition at that point whose mean Kane energy is 1 eV or more lies 1.61 eV higher.", "Direct absorption that is under 1 per μm, but can still matter in a thick piece, begins at the least direct gap of 4.15 eV.", "Some polarisation reaches 1 per μm at 4.26 eV, and at 5.02 eV all of them do, a spread of 0.76 eV. The first polarisation lies at 27° from a and the last at 45° from c, 89° apart.", "Up to 11 eV, the mean ε₂, smoothed by 0.1 eV, has a peak of 2.3 at 8.4 eV."]}, "run_times": {"this_property": ["HSE06 single point with band energies (23 atoms, 18 k-points, bands at 6 k-points): 17 s on 16 vCPUs (Intel Xeon).", "r²SCAN single point with independent-particle optics (23 atoms, 60 k-points, 152 bands, k·p interpolation between the k-points): 32 s on 16 vCPUs (Intel Xeon).", "r²SCAN single point with independent-particle optics (23 atoms, 60 k-points, 1 k-point for the optics, 39 empty bands): 10 s on 16 vCPUs (AMD EPYC).", "Together these used 16 vCPU-minutes."]}}